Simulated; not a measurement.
{"formula": "DyNbO4", "space_group": "I4_1/a", "property": "electric field gradients and quadrupole couplings", "method": {"name": "r²SCAN", "program": "our DFT code", "known_error": "In our tests on 74 crystals, 83 quadrupole couplings of various elements lay typically 10% from the measured ones, and within 25% four times in five, though small ones can be far off."}, "notes": ["The gradients are for atoms at rest. Vzz is the tensor's principal value of largest size. A coupling is the size of eQVzz/h, for the isotope's tabulated quadrupole moment Q (Stone, IAEA, INDC(NDS)-0833, 2021).", "Any hyperfine field from the 4f moments of Dy is left out.", "The remaining notes are on the crystal's structure and ground state.", "Dy is calculated as trivalent, with its 4f electrons held in the core, so their moment and levels are left out. Its PAW file is pslibrary's, regenerated with an added f projector that was set by agreement with VASP.", "The gap in r²SCAN is usually too narrow, but the 4f levels that are left out, above all Pr's and Tb's, can really lie inside a wide gap, and make the real one narrower still."], "structure": {"origin_choice": 2, "cell": {"a": 5.191, "c": 10.965}, "sites": [["Dy", "4a", 0, 0.25, 0.125], ["Nb", "4b", 0, 0.25, 0.625], ["O", "16f", 0.1778, 0.0003, 0.2852]], "relaxed_in": "r²SCAN", "starting_structure": "a calculated one from the Materials Project"}, "values": {"sites": {"Dy": {"Vzz_1e21_V_per_m2": null}, "Nb": {"Vzz_1e21_V_per_m2": 8.33, "asymmetry": 0.0, "Vzz_axis": "along c", "isotope": "93Nb", "quadrupole_coupling_size_MHz": 64.4, "highest_NQR_line_MHz": 10.7}, "O": {"Vzz_1e21_V_per_m2": 1.54, "asymmetry": 0.15, "isotope": "17O", "quadrupole_coupling_size_MHz": 0.956, "highest_NQR_line_MHz": 0.285}}}, "ground_state": {"method": "r²SCAN", "program": "our DFT code", "energy_above_hull_meV_per_atom": 0, "magnetic_order_without_4f_moments": "none"}, "notes_on_the_results": {"notes": ["In 10²¹ V/m², Vzz comes out as −3.74 (asymmetry 0.00) at Dy. That isn't given as a value, since the 4f electrons are frozen as a round shell, which leaves out their own gradient.", "By Löwdin's projections, Nb's d orbitals hold 3.09 electrons, and dxy + dx²−y² − (dxz + dyz)/2 − dz² is +0.07, with z along the axis of Vzz. These counts move charge from anions to cations, so they compare only between sites with like neighbours, and to about 0.03 electron. A positive imbalance makes Vzz more positive, but uneven p orbitals, which aren't counted, often outweigh it."]}, "run_times": {"this_property": ["Our DFT code, r²SCAN single point with electric field gradients (12 atoms, 245 k-points): 8 s on 4 vCPUs (AMD EPYC).", "Our DFT code, r²SCAN single point (12 atoms, 245 k-points): 9 s on 4 vCPUs (AMD EPYC).", "Together these used 68 vCPU-seconds."]}}